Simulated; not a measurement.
{"material": "amorphous As₁₀Te₉₀", "nominal_atomic_percent": {"As": 10.0, "Te": 90.0}, "how_its_cells_were_made": "A learned potential (a NEP) cooled 6 melts of about 100 atoms (starting temperature 1200 K) at 0.7 to 2.1 K/ps, under 0.3 GPa, and another, PET-MAD, annealed them. VASP, in r²SCAN+rVV10 without spin, then relaxed each glass's atoms and volume at 0 K. The melts were cooled under a load, which was chosen to bring six trial glasses near their measured densities. So fast a quench leaves more disorder than a real glass has, and the composition may really crystallise or unmix.", "remarks": ["Some of these results are doubtful; see the notes after them."], "cell": "Number 3 of 5. One cell's values scatter about the glass's.", "atoms_in_the_cell": {"As": 10, "Te": 90}, "structure": {"method": "A learned potential's quench, last relaxed in r²SCAN+rVV10 by our DFT code.", "cubic_cell_side_angstrom": 15.291, "positions_angstrom": {"As": [[8.11, 13.24, 11.53], [11.91, 8.75, 2.47], [12.61, 1.77, 1.73], [0.94, 13.2, 8.06], [3.36, 6.1, 14.37], [8.46, 14.9, 0.02], [11.17, 9.4, 7.51], [2.29, 3.07, 1.06], [8.11, 5.43, 5.4], [13.34, 3.64, 7.47]], "Te": [[4.25, 3.1, 13.37], [6.74, 11.89, 1.95], [9.63, 12.3, 13.46], [10.09, 1.24, 3.84], [11.05, 5.96, 7.86], [5.1, 8.28, 5.3], [9.86, 14.5, 10.09], [7.25, 0.31, 6.76], [2.3, 0.49, 9.93], [6.58, 9.83, 11.69], [9.28, 9.89, 9.31], [10.78, 14.88, 14.04], [0.01, 1.89, 6.92], [8.09, 11.2, 5.32], [2.71, 14.92, 7.18], [4.3, 0.56, 0.91], [3.27, 13.19, 0.13], [3.32, 4.63, 10.58], [11.74, 2.15, 8.99], [12.84, 11.11, 3.3], [12.94, 12.5, 10.05], [1.85, 13.96, 4.21], [4.05, 0.82, 3.66], [7.0, 6.46, 8.94], [13.81, 8.03, 0.77], [14.23, 8.13, 9.68], [0.06, 12.15, 5.74], [14.32, 12.1, 14.26], [6.58, 14.47, 4.28], [11.86, 12.95, 1.4], [4.04, 8.55, 15.28], [13.99, 14.03, 12.24], [9.83, 8.23, 13.25], [10.16, 4.71, 3.87], [4.44, 10.6, 2.89], [6.91, 6.03, 13.75], [13.43, 4.2, 2.36], [14.25, 1.15, 4.42], [0.91, 6.18, 4.89], [8.92, 4.46, 12.49], [12.02, 9.89, 12.72], [3.17, 10.28, 8.69], [4.94, 6.09, 7.1], [9.73, 7.37, 10.54], [1.93, 10.22, 14.54], [2.32, 7.19, 2.67], [4.75, 4.09, 1.13], [1.82, 9.94, 5.64], [4.65, 5.24, 3.71], [7.88, 2.2, 11.29], [0.18, 13.71, 1.07], [8.16, 5.61, 0.97], [3.98, 12.18, 5.17], [14.78, 4.54, 9.48], [1.1, 5.54, 0.48], [5.47, 2.51, 7.22], [1.7, 2.77, 3.59], [0.12, 4.43, 13.01], [13.91, 7.88, 12.43], [11.81, 0.35, 5.81], [4.68, 11.62, 10.61], [15.24, 10.71, 9.67], [7.85, 8.12, 1.97], [2.03, 6.75, 12.14], [2.94, 14.27, 12.58], [6.93, 0.04, 12.91], [5.74, 10.45, 7.03], [1.95, 1.57, 13.06], [5.82, 12.24, 14.62], [13.43, 2.31, 13.06], [6.74, 3.42, 4.46], [4.8, 1.81, 9.94], [8.37, 2.07, 0.9], [9.09, 12.84, 7.8], [14.86, 1.16, 0.38], [9.74, 8.92, 5.31], [14.66, 8.32, 5.71], [11.91, 6.45, 5.1], [5.35, 7.48, 10.93], [11.81, 11.9, 7.07], [9.94, 9.62, 0.92], [14.13, 14.81, 8.49], [0.3, 10.6, 1.59], [9.6, 13.91, 2.76], [12.19, 5.77, 0.39], [1.94, 5.32, 8.21], [6.15, 13.44, 8.63], [9.19, 4.01, 7.4], [10.96, 2.55, 14.98], [11.87, 3.82, 11.2]]}}, "density": {"method": "The volume that VASP's r²SCAN+rVV10 gave after the learned potential's quench.", "known_error": "It was about 4% under the measured density in 32 chalcogenide glasses and films.", "g_per_cm3": 5.68}, "thermal_conductivity": {"method": "Calculated by the harmonic theory of Allen and Feldman, in r²SCAN+rVV10 without spin, by our plane-wave PAW DFT code. That relaxed the cell's atoms again at its volume, to 0.003 eV/Å, and found its force constants by perturbation theory, at 300 eV and Γ. They were interpolated to 4×4×4 wavevectors, with the long-ranged forces of the Born charges. A mode's diffusivity sums its couplings to the others by the heat flux, and we gave that sum's delta function a Gaussian's standard deviation of 0.26 meV, which is four spacings of the lower half of the modes. The modes have Bose–Einstein statistics, and the structure is frozen at every temperature. Anharmonicity, the long free paths of sound waves, any electrons' heat and a film's interfaces are left out.", "known_error": "It usually reads low, and it failed its check on changes. For about 35 chalcogenide glasses and films at room temperature, it gave a median of about 0.75 of the measured value, and 0.6 to 1.15 for eight in ten. Most bulk selenides read about 0.7, as did Ge₂Sb₂Te₅, the best-measured film, while one laboratory's films and two Te-rich glasses mostly read high. It followed the changes among bulk Ge–Ga–Se glasses, but among like tellurides it did worse than assuming none. Other temperatures are unchecked, and many such glasses soften or crystallise below 600 K.", "at_300_k_w_per_m_k": 0.146, "along_x_y_and_z_at_300_k_w_per_m_k": [0.139, 0.15, 0.148], "by_temperature_w_per_m_k": {"100 K": 0.138, "150 K": 0.143, "200 K": 0.145, "250 K": 0.145, "300 K": 0.146, "400 K": 0.146, "500 K": 0.147, "600 K": 0.147}}, "dielectric_response": {"method": "Perturbation theory in r²SCAN+rVV10 by our DFT code, on one shifted k-point, with the ions' part from the harmonic modes at Γ. One soft mode can dominate that part in a cell.", "known_error": "These weren't checked against measurements, and defect levels in a quenched cell's gap can inflate them. In 99 chalcogenide cells the electronic constant was a median 6% above that of a method in VASP, and the static one 9%. In this cell, the program warned that the k-points may be too few for this response.", "electronic_dielectric_constant": 22.7, "static_dielectric_constant": 49.0, "mean_born_charges_e": {"As": 1.68, "Te": -0.19}}, "notes_on_the_results": {"remarks": ["1 of the 6 melts showed Bragg peaks at first, and ended amorphous only when cooled again, faster.", "1 of the 6 melts ended with crystallites or stacked layers, and is left out."]}, "run_times": ["r²SCAN+rVV10 relaxation, perturbation theory with a field and Allen–Feldman sums in our DFT code (100 atoms): 4,545 s on 16 vCPUs (AMD EPYC)."]}